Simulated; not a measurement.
{"material": "amorphous Ta₀.₇Si₀.₃O₁.₇₁N₀.₄₃ on 4H-SiC", "family": "amorphous insulators on GaN and silicon carbide", "design": {"channel": "4H-SiC", "host": "Ta", "guest": "Si", "share": 0.3, "nitrogen": 0.2}, "what": "one cell of amorphous Ta₀.₇Si₀.₃O₁.₇₁N₀.₄₃", "formula": "Ta23N13O58Si10", "method": "Quenched from the melt with the learned potential PET-MAD, which also gave the vibrations, and relaxed with its cell in r²SCAN (our DFT code). The gap with vibrations is from one snapshot, so its difference from the gap at rest is noisy. A gap is at Γ. It passes over one filled level for every 20 anions, and up to as many empty ones that are spread over fewer than ten atoms. The optical permittivity is from r²SCAN in VASP.", "check_against_measurements": {"summary": "Barriers for holes were compared with 18 photoemission values from three groups, mostly of simple oxides on GaN. A change of insulator within one group's values was 0.63 eV off, against 1.03 eV for predicting no change, but among the metal oxides alone it was hardly better than predicting no change. Barriers for electrons failed the same check (1.6 eV off, no better than no change), and oxynitrides, the interface's own dipole and the other properties are unchecked.", "properties": {"barrier for holes": {"bar": "missed, with an error in a change of 0.63 eV, where 0.5 was allowed and predicting no change gives 1.03", "least_change_taken_as_resolved": "0.65 eV"}}, "failed": {"barrier for electrons": "an error in a change of 1.63 eV, against a bar of 0.50 and 1.60 for predicting no change"}}, "known_limit": "Against 12 measured cases on GaN and SiC, ten of this method's conduction edges were within about 0.8 eV, as often high as low. MgO's was about 3 eV too low, and that of an oxide of Al and Ti 1.5 eV too high. So a change in the barrier for electrons between insulators was no better than predicting none.", "caveats": ["By our own rule, a cell is partly crystallised if its cations' strongest Bragg peak is over half a perfect crystal's. Glassy ones have 0.15 to 0.4 of it, and some lie between.", "The hybrid's gaps of these glasses can miss those of real films by about 2 eV either way. Silica's is 9.9 eV against a measured 8.9 (Afanas'ev and Stesmans, 2000), and MgO's barriers on GaN are 2.3 eV for holes and 0.1 for electrons, against a measured 1.2 and 2.8 (Supardan and colleagues, 2019)."], "quench_ps": 13.8, "partly_crystallised": false, "density_g_cm3": 6.386, "optical_permittivity_zz": 4.183, "gap_ev": {"r2scan": 3.314, "hse06": 4.143, "dielectric_dependent_pbe0": 4.813, "dielectric_dependent_pbe0_with_vibrations": 4.752}, "cations": {"Si": {"anions_around": 4.0, "median_bond_angstrom": 1.628}, "Ta": {"anions_around": 5.478, "median_bond_angstrom": 1.971}}, "largest_force_left_ev_angstrom": 0.049, "structure_from_learned_potential": {"lattice_angstrom": [[11.456, 0.0, 0.0], [0.0, 11.456, 0.0], [0.0, 0.0, 11.456]], "sites_fractional": [["N", 0.4897, 0.0196, 0.6875], ["O", 0.7657, 0.5774, 0.9424], ["Ta", 0.6875, 0.1093, 0.184], ["O", 0.033, 0.0335, 0.2422], ["Si", 0.2604, 0.8354, 0.1547], ["O", 0.3564, 0.3327, 0.9061], ["O", 0.0261, 0.1176, 0.7526], ["O", 0.5943, 0.9299, 0.4542], ["O", 0.1996, 0.95, 0.0944], ["O", 0.9567, 0.4905, 0.0166], ["O", 0.3209, 0.4726, 0.6042], ["O", 0.929, 0.4985, 0.7836], ["Ta", 0.6621, 0.2699, 0.9161], ["O", 0.0525, 0.7352, 0.9742], ["O", 0.2604, 0.2118, 0.0652], ["Ta", 0.4512, 0.0253, 0.8483], ["Ta", 0.0577, 0.395, 0.1109], ["N", 0.6579, 0.1621, 0.5249], ["Ta", 0.3975, 0.7007, 0.9287], ["O", 0.8058, 0.3509, 0.9137], ["Ta", 0.6993, 0.6791, 0.0588], ["O", 0.4364, 0.6138, 0.7592], ["Si", 0.8296, 0.9362, 0.9919], ["Si", 0.9889, 0.5257, 0.6603], ["O", 0.03, 0.2388, 0.1452], ["Ta", 0.239, 0.9042, 0.5278], ["O", 0.87, 0.847, 0.5724], ["O", 0.0951, 0.1163, 0.9573], ["O", 0.8596, 0.672, 0.1317], ["O", 0.2218, 0.2826, 0.7198], ["O", 0.6567, 0.7496, 0.6827], ["O", 0.1315, 0.244, 0.5165], ["O", 0.1256, 0.5616, 0.6775], ["Si", 0.3047, 0.005, 0.3218], ["O", 0.0762, 0.8165, 0.5202], ["O", 0.4399, 0.867, 0.8885], ["Ta", 0.9909, 0.7628, 0.1319], ["Si", 0.4322, 0.4118, 0.994], ["O", 0.679, 0.4823, 0.7377], ["O", 0.5513, 0.1309, 0.9271], ["O", 0.5682, 0.5631, 0.5339], ["Si", 0.036, 0.029, 0.8621], ["Si", 0.8649, 0.4816, 0.9102], ["N", 0.4957, 0.7009, 0.3408], ["Ta", 0.6061, 0.3884, 0.212], ["O", 0.7059, 0.7331, 0.4436], ["N", 0.8939, 0.2884, 0.3794], ["Ta", 0.5316, 0.8518, 0.2943], ["N", 0.4528, 0.3627, 0.1366], ["O", 0.0201, 0.7658, 0.7437], ["N", 0.2103, 0.4196, 0.1702], ["N", 0.369, 0.895, 0.2397], ["Ta", 0.3088, 0.3053, 0.2218], ["Ta", 0.2777, 0.6226, 0.6821], ["O", 0.157, 0.0204, 0.6048], ["O", 0.555, 0.4305, 0.3576], ["N", 0.2602, 0.1316, 0.2628], ["O", 0.9308, 0.6351, 0.5896], ["O", 0.1156, 0.3523, 0.9482], ["Ta", 0.1438, 0.1047, 0.132], ["O", 0.3054, 0.3396, 0.389], ["O", 0.4087, 0.2191, 0.5634], ["O", 0.9977, 0.4751, 0.2566], ["Ta", 0.8031, 0.1631, 0.4216], ["Ta", 0.2817, 0.3192, 0.5562], ["N", 0.2427, 0.7085, 0.827], ["O", 0.3826, 0.5416, 0.9827], ["O", 0.3285, 0.7538, 0.0629], ["O", 0.9865, 0.4296, 0.5576], ["O", 0.3075, 0.0939, 0.855], ["Ta", 0.5902, 0.595, 0.6874], ["O", 0.5568, 0.0339, 0.2258], ["Si", 0.978, 0.7665, 0.6097], ["Si", 0.7354, 0.1344, 0.6519], ["O", 0.9024, 0.9853, 0.8808], ["Ta", 0.923, 0.4443, 0.3993], ["N", 0.1844, 0.9255, 0.3717], ["Ta", 0.7064, 0.8479, 0.5614], ["O", 0.6335, 0.8026, 0.1769], ["O", 0.6723, 0.2575, 0.0855], ["O", 0.6844, 0.2427, 0.2941], ["Ta", 0.0139, 0.934, 0.3667], ["O", 0.9348, 0.9076, 0.0842], ["O", 0.1498, 0.7552, 0.1967], ["Ta", 0.2192, 0.2469, 0.883], ["O", 0.2951, 0.7506, 0.5822], ["O", 0.9439, 0.8072, 0.2961], ["O", 0.7913, 0.0473, 0.2962], ["N", 0.9448, 0.052, 0.4694], ["O", 0.7829, 0.5189, 0.3967], ["O", 0.7548, 0.8206, 0.9733], ["N", 0.371, 0.9965, 0.4577], ["Si", 0.1115, 0.7788, 0.8534], ["O", 0.7542, 0.043, 0.0453], ["O", 0.8612, 0.1925, 0.608], ["Ta", 0.5027, 0.0792, 0.5403], ["O", 0.7306, 0.9926, 0.6565], ["O", 0.6963, 0.1994, 0.7689], ["N", 0.6522, 0.5461, 0.1855], ["Ta", 0.0307, 0.1378, 0.5873], ["O", 0.561, 0.3955, 0.929], ["O", 0.1258, 0.9203, 0.8527], ["Ta", 0.6194, 0.5953, 0.3708], ["O", 0.5598, 0.6822, 0.9662]]}, "structure_after_r2scan": {"lattice_angstrom": [[11.701, 0.03, -0.127], [0.03, 11.077, 0.26], [-0.127, 0.26, 11.148]], "sites_fractional": [["N", 0.4906, 0.0083, 0.6963], ["O", 0.7514, 0.5798, 0.8927], ["Ta", 0.6896, 0.1092, 0.1743], ["O", 0.0337, 0.0359, 0.236], ["Si", 0.2532, 0.8276, 0.1648], ["O", 0.3424, 0.3587, 0.8922], ["O", 0.0325, 0.1517, 0.7382], ["O", 0.5854, 0.9119, 0.4646], ["O", 0.199, 0.9493, 0.0955], ["O", 0.9483, 0.5134, 0.0105], ["O", 0.3214, 0.4868, 0.5776], ["O", 0.9251, 0.4921, 0.7739], ["Ta", 0.6627, 0.2913, 0.8899], ["O", 0.0605, 0.7395, 0.981], ["O", 0.2552, 0.2202, 0.05], ["Ta", 0.4438, 0.0429, 0.8536], ["Ta", 0.0535, 0.4082, 0.1069], ["N", 0.6582, 0.151, 0.5236], ["Ta", 0.3894, 0.7161, 0.9304], ["O", 0.8125, 0.3484, 0.9298], ["Ta", 0.6878, 0.6886, 0.0549], ["O", 0.4342, 0.61, 0.767], ["Si", 0.8284, 0.9454, 0.9739], ["Si", 0.0162, 0.5003, 0.6698], ["O", 0.0299, 0.2468, 0.1413], ["Ta", 0.2328, 0.9201, 0.5392], ["O", 0.863, 0.8128, 0.5936], ["O", 0.0919, 0.1202, 0.9486], ["O", 0.8456, 0.6823, 0.1188], ["O", 0.2236, 0.2944, 0.7013], ["O", 0.6524, 0.7277, 0.7099], ["O", 0.1512, 0.2557, 0.4817], ["O", 0.1449, 0.5334, 0.7093], ["Si", 0.304, 0.0037, 0.3239], ["O", 0.0702, 0.8284, 0.529], ["O", 0.4428, 0.8861, 0.9242], ["Ta", 0.9847, 0.7611, 0.134], ["Si", 0.4262, 0.4224, 0.9875], ["O", 0.6688, 0.4125, 0.7561], ["O", 0.5345, 0.1673, 0.91], ["O", 0.5776, 0.5486, 0.601], ["Si", 0.0313, 0.0448, 0.8425], ["Si", 0.8616, 0.4844, 0.9021], ["N", 0.5064, 0.683, 0.3667], ["Ta", 0.6054, 0.3876, 0.2012], ["O", 0.711, 0.7147, 0.4651], ["N", 0.9139, 0.286, 0.4002], ["Ta", 0.5248, 0.8375, 0.3038], ["N", 0.4498, 0.3601, 0.1303], ["O", 0.0245, 0.7329, 0.7476], ["N", 0.2044, 0.4338, 0.1581], ["N", 0.365, 0.8829, 0.2527], ["Ta", 0.3065, 0.3114, 0.2099], ["Ta", 0.2883, 0.6159, 0.6843], ["O", 0.1507, 0.047, 0.5962], ["O", 0.5699, 0.4303, 0.3587], ["N", 0.2632, 0.133, 0.2518], ["O", 0.9773, 0.6075, 0.5643], ["O", 0.1045, 0.3657, 0.9363], ["Ta", 0.1419, 0.1073, 0.1244], ["O", 0.3292, 0.3445, 0.3729], ["O", 0.422, 0.2241, 0.5703], ["O", 0.9918, 0.4834, 0.2612], ["Ta", 0.8026, 0.1631, 0.4202], ["Ta", 0.293, 0.3221, 0.5433], ["N", 0.2476, 0.7224, 0.8278], ["O", 0.3807, 0.5563, 0.9974], ["O", 0.3197, 0.7499, 0.0713], ["O", 0.0023, 0.3888, 0.5807], ["O", 0.299, 0.1049, 0.8446], ["Ta", 0.6055, 0.5685, 0.7815], ["O", 0.565, 0.0264, 0.2215], ["Si", 0.9834, 0.7484, 0.6094], ["Si", 0.7379, 0.1228, 0.6548], ["O", 0.8998, 0.0042, 0.8622], ["Ta", 0.9298, 0.4511, 0.4137], ["N", 0.1835, 0.9296, 0.3762], ["Ta", 0.7019, 0.8284, 0.5859], ["O", 0.6119, 0.7852, 0.1664], ["O", 0.6581, 0.265, 0.0748], ["O", 0.7004, 0.2467, 0.2879], ["Ta", 0.0142, 0.9352, 0.3703], ["O", 0.9326, 0.9098, 0.0713], ["O", 0.142, 0.7519, 0.2096], ["Ta", 0.2102, 0.262, 0.8729], ["O", 0.2869, 0.7527, 0.5832], ["O", 0.9402, 0.807, 0.2979], ["O", 0.7945, 0.0446, 0.2935], ["N", 0.9464, 0.0543, 0.4708], ["O", 0.7819, 0.5036, 0.4145], ["O", 0.7489, 0.8321, 0.9532], ["N", 0.3663, 0.005, 0.4642], ["Si", 0.1128, 0.7787, 0.8523], ["O", 0.7549, 0.0511, 0.0334], ["O", 0.8528, 0.1897, 0.6043], ["Ta", 0.504, 0.0738, 0.544], ["O", 0.734, 0.9765, 0.6664], ["O", 0.7114, 0.1763, 0.7819], ["N", 0.659, 0.5311, 0.1354], ["Ta", 0.0277, 0.1772, 0.5641], ["O", 0.5484, 0.4286, 0.9168], ["O", 0.1096, 0.9255, 0.8269], ["Ta", 0.6169, 0.5719, 0.4425], ["O", 0.5635, 0.6755, 0.9286]]}, "run_times": ["r²SCAN and HSE06 on the channel's crystal in our DFT code (8 atoms): 8 s on 16 vCPUs (Intel Xeon).", "melt, quench and vibrations of the glass with PET-MAD, 6 runs (104 atoms): 2,052 to 2,814 s each on 4 vCPUs (AMD EPYC).", "r²SCAN relaxation of the glass in our DFT code, 6 runs (104 atoms): 312 to 762 s each on 16 vCPUs (Intel Xeon).", "levels of the glass in our DFT code, once with HSE06 and twice with dielectric-dependent PBE0, 6 runs (104 atoms): 174 to 1,198 s each on 16 vCPUs (AMD EPYC, Intel Xeon).", "melt and quench of the insulator on the channel with PET-MAD, 10 runs (273 atoms): 737 to 3,133 s each on 16 vCPUs (AMD EPYC, Intel Xeon).", "r²SCAN relaxation of the stack in our DFT code, 10 runs (369 atoms): 167 to 811 s each on 16 vCPUs (Intel Xeon)."]}